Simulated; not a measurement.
{"material": "amorphous SiO₂/largely crystalline HfO₂ with an oxide layer of 50% Mg and 50% Nb", "family": "dipole layers between amorphous silica and largely crystalline hafnia", "design": {"dopant": "Nb", "codopant": "Mg", "share": 50}, "added_cations_1e14_per_cm2": {"Mg": 3.63, "Nb": 3.63}, "method": "Learned potentials made this structure. NEP89 quenched the two films, and PET-MAD relaxed them, and then, with every mass set to 25 u, melted the middle of the stack at 5000 K, held it at 3200 K for 4.5 ps, cooled it to 1400 K in 9 ps and then to 100 K, and relaxed it. r²SCAN at 500 eV (PAW, Γ point, dipole correction) then relaxed it for up to 12 steps, towards 0.12 eV/Å. Atoms tagged 0 stayed where the potentials put them, and those tagged 2 moved as one body. The undoped stacks' and crystalline oxides' values were calculated beforehand in the DFT code, with the same PAW files. A threshold shift is the vacuum step of a blank, which is the same stack with a layer of HfO₂, less this stack's.", "check_against_measurements": "This method missed its check: for six elements, differences between mean shifts were 0.32 V off, where 0.25 was allowed and predicting no change gives 0.44. That supports a large change's direction, and not its size. The other quantities are unchecked. No measured shift was compared for Nb.", "limits": "There is no silicon channel, gate metal or fixed charge, and the layer was put at the interface by hand. The potentials have no explicit long-range electrostatics. PET-MAD's energies favour large dipoles more than r²SCAN's do, so it probably exaggerates differences between layers. The slab's free faces can set its gap. The melt's height is fixed by an assumed volume for each oxide, which the added thickness mostly repeats.", "note": "This is one small glass. Its step scatters from glass to glass by 0.6 to 1.2 V, depending on the layer, so only the mean of many is a prediction. A state's shares are as the DFT code divides it among the atoms, and another division would give other shares.", "zero_of_the_shifts": "The blank only adds HfO₂ to HfO₂, which should shift nothing, yet its vacuum step lies 0.26 ± 0.05 V from that of the stack with no layer, for an unknown cause. So the zero of these shifts is unsure by about that much, and those from the blank were mostly more negative than the measured ones. This layer's mean shift is negative from the blank and positive from the stack with no layer, so the calculation doesn't show which way it moves a threshold.", "threshold_shift_of_all_cells_V": {"mean": -0.062, "standard_error": 0.082, "cells": 128, "mean_from_the_stack_with_no_layer": 0.203}, "r2SCAN": {"vacuum_step_hafnia_less_silica_eV": -3.108, "slab_gap_eV": 2.852, "highest_filled_state_shares": {"Si": 0.02, "O": 0.95, "Hf": 0.0, "Mg": 0.02, "Nb": 0.01}, "lowest_empty_state_shares": {"Si": 0.01, "O": 0.34, "Hf": 0.07, "Mg": 0.01, "Nb": 0.57}, "threshold_shift_V": 1.176, "largest_force_left_eV_per_angstrom": 0.069, "dopants": {"Mg": {"effective_coordination_number": 4.04, "oxygen_bond_angstrom": 2.009, "share_of_its_oxygens_on_Si": 0.29, "share_of_its_oxygens_on_Hf": 0.5}, "Nb": {"effective_coordination_number": 4.44, "oxygen_bond_angstrom": 1.904, "share_of_its_oxygens_on_Si": 0.56, "share_of_its_oxygens_on_Hf": 0.17}}, "Si_O_Si_bridges": 39, "oxygens_on_one_Si": 18, "O_O_bonds": 0}, "structure_from_the_learned_potentials": {"cell_angstrom": [10.5, 10.5, 29.0], "elements": "Si O O O O Si Si O O O Si O Si O O Si Si O Si Si O O O O O O O Si O O Si O O O O O O O Si O Si Si O O Si O Si O O O O Si O O O O Si O O O Si O O Si O O Si O O Si Si Si O Hf Hf O O O O O O O O Hf O Hf O O O O O Hf O Hf O Hf O O O O O Hf Hf O O Hf Hf O O O O O Hf Hf O O O O Hf Hf O O O O Hf Hf O O O O Hf Hf O O Hf Hf O Hf Hf O O O Hf O O O O Mg O O O O O O Nb O O Mg Nb Mg O Nb O O Nb Mg", "tags": "0000010110110111001010101011001011000011011001010110110111100001101001002212221211111122212121211221211122121112221111221221121112222221122122111111111111111111111111", "positions_angstrom": [[2.89, 8.423, 5.883], [7.888, 6.806, 6.231], [8.286, 2.009, 7.21], [9.665, 8.575, 5.735], [4.387, 8.602, 5.308], [5.045, 1.423, 14.734], [6.776, 9.222, 8.765], [4.254, 3.811, 9.465], [10.465, 5.021, 15.116], [8.072, 8.752, 7.901], [6.52, 6.513, 13.886], [8.942, 8.836, 12.791], [1.938, 3.24, 6.95], [7.604, 0.137, 9.311], [9.878, 3.307, 12.956], [8.473, 5.85, 9.955], [1.843, 8.073, 8.424], [3.144, 2.26, 6.47], [9.721, 9.122, 14.18], [1.388, 6.0, 6.425], [5.927, 2.182, 10.695], [4.971, 0.527, 5.718], [0.757, 8.253, 11.955], [1.742, 9.541, 5.526], [8.867, 4.499, 10.788], [8.966, 5.626, 8.42], [6.858, 6.062, 10.038], [8.879, 3.159, 11.685], [0.643, 9.047, 7.883], [0.4, 2.81, 6.646], [9.132, 0.606, 9.757], [2.182, 4.626, 6.187], [8.891, 9.746, 15.487], [5.095, 2.012, 13.179], [7.006, 9.18, 5.473], [5.868, 2.868, 6.162], [1.496, 6.551, 7.956], [10.315, 5.756, 6.127], [9.765, 8.484, 11.4], [6.229, 8.511, 10.086], [8.16, 8.385, 6.306], [5.93, 2.946, 12.12], [7.487, 3.057, 12.634], [10.125, 0.452, 6.255], [8.85, 5.644, 6.796], [2.7, 2.178, 10.928], [0.329, 9.528, 6.345], [2.286, 8.25, 9.908], [4.987, 1.571, 8.222], [8.992, 1.812, 10.845], [9.201, 7.172, 10.609], [9.874, 1.693, 7.227], [9.778, 9.792, 10.449], [6.773, 7.1, 12.386], [2.157, 7.042, 5.448], [6.937, 7.827, 14.851], [6.009, 7.13, 10.951], [2.558, 4.775, 11.114], [10.415, 7.745, 14.698], [5.635, 9.435, 7.638], [4.702, 1.822, 6.629], [6.578, 3.609, 8.524], [3.113, 8.473, 7.5], [10.464, 6.548, 15.786], [5.234, 4.365, 12.053], [1.97, 3.516, 8.535], [2.749, 3.516, 10.039], [10.328, 1.296, 8.712], [8.047, 4.34, 6.332], [5.42, 2.758, 9.257], [7.188, 3.207, 7.054], [5.518, 9.542, 6.024], [3.443, 2.184, 21.865], [10.443, 0.713, 23.258], [5.22, 2.363, 17.989], [6.939, 2.183, 21.869], [5.188, 4.67, 23.634], [5.194, 7.112, 23.685], [6.89, 1.084, 17.798], [5.195, 9.92, 23.631], [7.009, 3.622, 17.969], [1.442, 5.974, 19.525], [8.611, 8.821, 20.043], [1.706, 2.237, 18.191], [3.252, 8.979, 18.033], [10.418, 4.678, 19.629], [10.44, 4.711, 21.677], [10.437, 7.434, 21.872], [10.448, 9.962, 21.673], [8.651, 3.473, 19.98], [1.696, 9.917, 23.628], [3.489, 10.265, 19.561], [3.44, 4.712, 21.679], [3.295, 4.848, 19.52], [10.441, 2.186, 21.871], [8.536, 7.524, 18.37], [8.696, 0.83, 19.633], [3.441, 7.432, 21.875], [8.689, 4.671, 23.633], [7.295, 9.057, 17.791], [6.945, 7.43, 21.866], [8.622, 2.245, 18.066], [1.859, 7.567, 18.328], [5.234, 8.937, 19.916], [1.695, 1.859, 23.681], [3.444, 0.713, 23.256], [8.876, 3.881, 14.557], [8.687, 7.115, 23.692], [5.124, 9.052, 16.438], [0.166, 10.474, 14.001], [8.897, 5.98, 19.615], [3.447, 9.957, 21.674], [6.941, 5.964, 23.262], [8.689, 3.301, 22.16], [5.164, 3.899, 19.837], [10.441, 8.47, 18.25], [10.457, 3.463, 18.06], [10.286, 0.862, 17.751], [6.94, 0.715, 23.26], [8.691, 8.55, 22.157], [3.478, 1.077, 17.824], [1.689, 4.667, 23.633], [8.695, 9.924, 23.625], [3.247, 3.623, 17.918], [7.047, 4.867, 19.528], [1.69, 8.548, 22.157], [1.722, 8.798, 20.073], [1.421, 10.027, 16.275], [6.646, 6.56, 18.578], [5.189, 1.864, 23.687], [5.19, 3.303, 22.16], [5.194, 8.549, 22.158], [1.685, 7.109, 23.687], [6.942, 9.96, 21.676], [10.436, 5.963, 23.263], [6.905, 10.292, 19.51], [1.625, 0.788, 19.61], [1.692, 3.301, 22.157], [3.438, 5.962, 23.264], [4.416, 7.007, 11.266], [8.689, 1.863, 23.687], [6.942, 4.708, 21.678], [10.405, 10.063, 19.525], [2.889, 4.106, 13.943], [3.71, 6.486, 18.553], [9.166, 6.586, 16.742], [5.204, 1.019, 19.672], [3.221, 1.159, 12.489], [3.638, 0.67, 14.685], [1.702, 3.457, 20.009], [1.347, 2.286, 16.04], [5.0, 6.066, 14.045], [5.209, 2.428, 15.979], [8.963, 2.402, 15.93], [2.669, 8.126, 11.757], [7.59, 5.345, 14.314], [2.612, 6.832, 13.15], [5.104, 7.828, 18.198], [3.608, 5.256, 12.738], [3.386, 10.109, 16.334], [1.37, 6.522, 16.611], [6.825, 9.394, 15.835], [6.331, 0.375, 14.799], [3.263, 9.723, 12.257], [0.237, 0.746, 15.772], [1.765, 4.18, 15.466]]}, "structure_after_r2SCAN": {"cell_angstrom": [10.5, 10.5, 29.0], "elements": "Si O O O O Si Si O O O Si O Si O O Si Si O Si Si O O O O O O O Si O O Si O O O O O O O Si O Si Si O O Si O Si O O O O Si O O O O Si O O O Si O O Si O O Si O O Si Si Si O Hf Hf O O O O O O O O Hf O Hf O O O O O Hf O Hf O Hf O O O O O Hf Hf O O Hf Hf O O O O O Hf Hf O O O O Hf Hf O O O O Hf Hf O O O O Hf Hf O O Hf Hf O Hf Hf O O O Hf O O O O Mg O O O O O O Nb O O Mg Nb Mg O Nb O O Nb Mg", "tags": "0000010110110111001010101011001011000011011001010110110111100001101001002212221211111122212121211221211122121112221111221221121112222221122122111111111111111111111111", "positions_angstrom": [[2.89, 8.423, 5.883], [7.888, 6.806, 6.231], [8.286, 2.009, 7.21], [9.665, 8.575, 5.735], [4.387, 8.602, 5.308], [4.826, 1.541, 14.586], [6.776, 9.222, 8.765], [4.246, 3.811, 9.47], [10.3, 5.054, 14.942], [8.072, 8.752, 7.901], [6.386, 6.531, 13.833], [8.752, 8.875, 12.617], [1.938, 3.24, 6.95], [7.583, 0.133, 9.31], [9.84, 3.28, 12.895], [8.408, 5.831, 9.923], [1.843, 8.073, 8.424], [3.144, 2.26, 6.47], [9.47, 9.164, 14.024], [1.388, 6.0, 6.425], [5.939, 2.207, 10.665], [4.971, 0.527, 5.718], [0.654, 8.239, 11.967], [1.742, 9.541, 5.526], [8.788, 4.468, 10.747], [8.966, 5.626, 8.42], [6.792, 6.044, 10.006], [8.842, 3.126, 11.628], [0.643, 9.047, 7.883], [0.4, 2.81, 6.646], [9.125, 0.584, 9.718], [2.182, 4.626, 6.187], [8.632, 9.839, 15.296], [4.965, 2.094, 13.052], [7.006, 9.18, 5.473], [5.868, 2.868, 6.162], [1.496, 6.551, 7.956], [10.315, 5.756, 6.127], [9.696, 8.469, 11.321], [6.201, 8.502, 10.07], [8.16, 8.385, 6.306], [5.879, 3.005, 12.057], [7.442, 3.074, 12.606], [10.125, 0.452, 6.255], [8.85, 5.644, 6.796], [2.646, 2.167, 10.872], [0.329, 9.528, 6.345], [2.229, 8.266, 9.922], [4.987, 1.571, 8.222], [8.958, 1.763, 10.836], [9.14, 7.137, 10.582], [9.874, 1.693, 7.227], [9.788, 9.758, 10.36], [6.677, 7.096, 12.344], [2.157, 7.042, 5.448], [6.778, 7.855, 14.79], [5.93, 7.118, 10.903], [2.528, 4.765, 11.078], [10.106, 7.78, 14.577], [5.635, 9.435, 7.638], [4.702, 1.822, 6.629], [6.578, 3.609, 8.524], [3.113, 8.473, 7.5], [10.241, 6.559, 15.619], [5.238, 4.448, 12.011], [1.97, 3.516, 8.535], [2.732, 3.508, 10.008], [10.328, 1.296, 8.712], [8.047, 4.34, 6.332], [5.412, 2.766, 9.233], [7.188, 3.207, 7.054], [5.518, 9.542, 6.024], [3.086, 2.307, 21.606], [10.086, 0.837, 22.999], [4.897, 2.483, 17.795], [6.582, 2.306, 21.611], [4.831, 4.794, 23.376], [4.837, 7.235, 23.427], [6.542, 1.186, 17.597], [4.838, 10.044, 23.372], [6.695, 3.728, 17.736], [1.087, 6.086, 19.254], [8.274, 8.918, 19.8], [1.354, 2.33, 17.944], [2.962, 9.089, 17.792], [10.061, 4.804, 19.364], [10.083, 4.834, 21.419], [10.08, 7.558, 21.614], [10.091, 10.086, 21.415], [8.307, 3.59, 19.74], [1.338, 10.041, 23.37], [3.156, 10.383, 19.309], [3.083, 4.835, 21.421], [2.926, 4.955, 19.254], [10.084, 2.309, 21.613], [8.229, 7.601, 18.137], [8.353, 0.935, 19.421], [3.084, 7.556, 21.616], [8.332, 4.794, 23.375], [7.011, 9.169, 17.576], [6.588, 7.554, 21.608], [8.292, 2.334, 17.857], [1.551, 7.69, 18.09], [4.904, 9.035, 19.671], [1.338, 1.982, 23.423], [3.087, 0.836, 22.998], [8.706, 3.895, 14.396], [8.33, 7.238, 23.434], [4.832, 9.139, 16.182], [-0.062, 10.499, 13.828], [8.527, 6.098, 19.432], [3.09, 10.08, 21.416], [6.584, 6.088, 23.003], [8.332, 3.424, 21.901], [4.804, 4.004, 19.566], [10.114, 8.573, 18.018], [10.1, 3.559, 17.826], [9.946, 0.951, 17.547], [6.583, 0.839, 23.002], [8.334, 8.674, 21.899], [3.163, 1.204, 17.607], [1.332, 4.79, 23.375], [8.338, 10.047, 23.367], [2.846, 3.769, 17.631], [6.699, 4.985, 19.267], [1.333, 8.672, 21.899], [1.388, 8.915, 19.823], [1.12, 10.15, 16.135], [6.322, 6.666, 18.301], [4.832, 1.987, 23.429], [4.833, 3.426, 21.901], [4.837, 8.672, 21.9], [1.328, 7.233, 23.429], [6.585, 10.084, 21.418], [10.079, 6.086, 23.004], [6.571, 10.39, 19.277], [1.29, 0.894, 19.37], [1.335, 3.424, 21.899], [3.081, 6.086, 23.006], [4.336, 7.008, 11.228], [8.332, 1.987, 23.428], [6.585, 4.832, 21.42], [10.069, 10.17, 19.27], [2.85, 4.056, 13.866], [3.391, 6.611, 18.378], [9.001, 6.527, 16.659], [4.867, 1.125, 19.467], [3.098, 1.137, 12.403], [3.41, 0.803, 14.506], [1.335, 3.571, 19.762], [1.027, 2.371, 15.826], [4.875, 6.089, 14.03], [4.94, 2.571, 15.808], [8.683, 2.41, 15.742], [2.578, 8.11, 11.757], [7.455, 5.381, 14.273], [2.497, 6.781, 13.128], [4.777, 7.92, 17.941], [3.541, 5.245, 12.689], [3.086, 10.204, 16.094], [1.168, 6.64, 16.394], [6.553, 9.478, 15.655], [6.102, 0.493, 14.662], [3.186, 9.687, 12.286], [-0.084, 0.826, 15.555], [1.607, 4.214, 15.278]]}, "run_times": ["melt and quench of 2 cells with the learned potential PET-MAD, 64 runs (166 atoms): 3,460 to 5,289 s each on 4 vCPUs (AMD EPYC).", "r²SCAN relaxation, 128 runs (166 atoms): 103 to 1,461 s each on 16 vCPUs (AMD EPYC, Intel Xeon).", "HSE06 single point, 4 runs (166 atoms): 423 to 511 s each on 16 vCPUs (AMD EPYC)."]}